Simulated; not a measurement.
{"formula": "Pt2GaSi", "space_group": "Pmmn", "property": "optical response and colour of a metal", "method": {"name": "r²SCAN", "program": "dft", "known_error": "In our tests on 21 metals, its reflectance near 633 nm missed the measured one by 4 percentage points in the median, but by 19 to 28 in copper, TiN and AuAl₂, and in an earlier test by 38 in VN."}, "notes": ["The spectrum is that of independent particles, without local fields or spin–orbit coupling. The free electrons' damping isn't calculated, but taken as 0.1 eV. The transitions between bands are smeared by 0.1 eV, and their lifetimes, which would smooth peaks and dips, are left out.", "A reflectance is a flat surface's at normal incidence, and the colour is that of its mirror reflection in daylight. They and ε are means over polarisations. The film is free-standing and has that mean ε, and the sunlight is AM1.5G. The sphere is far smaller than the wavelength, and a value for a range is a mean over photon energy. The dip is the lowest clear local minimum from 390 to 750 nm, and its place is only rough.", "The lowest plasmon is taken as the first energy at which ε₁ rises through zero with an ε₂ under 2, or under 5 if that zero is sharp. The strongest peak of energy loss can lie far higher. Over 8 eV ε₁ often grazes zero, so the plasmon can be many eV wide, and another zero could have counted. Its energy hasn't been tested against measurement."], "values": {"unscreened_plasma_energy_of_free_electrons_eV": 7.21, "least_unscreened_plasma_energy_over_polarisations_eV": 5.78, "polarisation_of_plasmon_and_onset": "along a", "lowest_plasmon_eV": 18.15, "interband_onset_eV": null, "reflectance_percent": {"450 nm": 52, "550 nm": 56, "633 nm": 53, "650 nm": 52}, "permittivity_at_633_nm": {"ε1": -9.7, "ε2": 17}, "dip_in_reflectance": {"wavelength_nm": 690, "reflectance_percent": 49}, "interband_ε2": {"0.5 eV": 38, "0.75 eV": 16, "1 eV": 8.2, "1.25 eV": 8.9, "1.5 eV": 12, "2 eV": 15, "3 eV": 9.0, "5 eV": 8.6}, "plasmonic_quality_−ε1/ε2_at_633_nm": 0.59, "colour_CIELAB": {"L*": 79, "a*": -2, "b*": 4, "C*": 4}, "sunlight_absorbed_by_an_opaque_piece_percent": 34, "daylight_through_a_10_nm_film_percent": 35, "width_of_hyperbolic_range_eV": 0.24, "absorption_of_a_small_sphere_in_water_um2_per_um3": {"400 to 700 nm": 15, "700 to 1350 nm": 9.3}, "mean_interband_ε2_from_800_to_2500_nm": 14}, "structure": {"origin_choice": 2, "cell": {"a": 3.718, "b": 5.375, "c": 6.535}, "sites": [["Pt", "4e", 0.25, 0.001, 0.2281], ["Ga", "2a", 0.25, 0.25, 0.5752], ["Si", "2b", 0.25, 0.75, 0.9119]], "relaxed_in": "r²SCAN", "starting_structure": "a calculated one from the Alexandria database"}, "ground_state": {"method": "r²SCAN", "program": "dft", "energy_above_hull_meV_per_atom": 62, "magnetic_order": "none"}, "notes_on_the_results": {"notes": ["The free electrons' plasma energy is 7.21 eV (8.2 along a, 5.8 along b and 7.4 along c). The plasmon is given for light polarised along a, where the crystal conducts best. That polarisation's ε₁ first rises through zero at 5.46 eV, but with an ε₂ of 5.2 that is too damped to count as a plasmon. The lowest zero that is sharp, or has little loss, is the plasmon at 18.15 eV. By axis, the lowest plasmons are: none under 8 eV (a zero at 5.46 eV is too damped) along a, 1.74 eV along b and none under 8 eV (a zero at 4.74 eV is too damped) along c.", "Up to 8 eV, the mean ε₂ of the transitions between bands has local peaks of 18 at 1.8 eV and 9.0 at 5.1 eV. For light polarised along a, the ε₂ of the transitions between bands is already over 1 at 0.3 eV, the lowest energy that is looked at, so no onset is given. A clear window, in which it stays under 1 just above the plasmon, is looked for only where the plasmon lies under 5 eV.", "At 633 nm, by axis, ε is −17 + 21i along a, 3.6 + 2.9i along b and −16 + 26i along c. Depending on the polarisation, it reflects 73% along a, 16% along b and 70% along c, a contrast of 57 points.", "Between 0.5 and 5 eV, a small sphere of it in water absorbs with its most prominent peak at 1.58 eV, where its cross-section for each volume is 23 μm² per μm³ and ε is −3.1 + 3.0i for the polarisation that absorbs most. By 5 eV that cross-section has risen further, to 53. The sphere's plasmon needs ε₁ near −3.5 and a small ε₂.", "From 2.11 eV to 2.35 eV the crystal is hyperbolic: ε₁ is negative for one polarisation and positive for another, and in both larger in size than ε₂. The loss matters least at 2.20 eV, where ε is −14 + 13i along a, 6.6 + 3.4i along b and −15 + 15i along c. Its lower end is set by the negative ε₁, and just beyond it ε is −16 + 16i along a. Its upper end is set by the negative ε₁, and just beyond it ε is −12 + 12i along c.", "The remaining notes are on the crystal's structure and ground state.", "The crystal lies 62 meV per atom above another structure of this formula, one built by analogy with a form of Pt₂GeSi, in space group P2_1/m."]}, "run_times": {"this_property": ["r²SCAN single point with independent-particle optics (8 atoms, 450 k-points, 225-point k-mesh for the optics, 116 bands, k·p interpolation between the k-points): 1.7 min on 4 vCPUs (Intel Xeon)."]}}